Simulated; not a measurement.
{"formula": "Y2AgSb4", "space_group": "P-4m2", "property": "Bader charges", "method": {"name": "r²SCAN+rVV10, with Bader's analysis of the density", "program": "our DFT code", "known_error": "In our tests on over 100 crystals, our DFT code's and VASP's mean charges of an element differed by 0.01 e in the median, and by about 0.3 e at most, in perchlorates, where our DFT code's match a calculation with all the electrons."}, "notes": ["Sites are numbered by element in the order of the structure's list, and are given only where an element's atoms differ by 0.05 e or more.", "A Bader charge is not an oxidation state: in a salt it's usually smaller, and in an alloy it also counts how the atoms share the space.", "Our own script averages the atoms' charges, and gives any maximum of the density on a bond between two like atoms of a non-metal or metalloid to those atoms.", "Electrons between the atoms, as in an electride, count as an atom's unless the density has a maximum there.", "The values leave out spin–orbit coupling."], "values": {"mean_charges_e": {"Y": 1.69, "Ag": -0.5, "Sb": -0.72}, "charges_of_unlike_sites_e": {"Sb1": -0.58, "Sb2": -0.58, "Sb3": -0.86}, "mean_basin_volumes_Å3": {"Y": 16.6, "Ag": 22.4, "Sb": 32.1}}, "structure": {"cell": {"a": 4.336, "c": 9.798}, "sites": [["Y", "2g", 0, 0.5, 0.2474], ["Ag", "1a", 0, 0, 0], ["Sb", "1c", 0.5, 0.5, 0.5], ["Sb", "1d", 0, 0, 0.5], ["Sb", "2g", 0, 0.5, 0.8368]], "relaxed_in": "r²SCAN+rVV10", "starting_structure": "a calculated one from the Alexandria database"}, "ground_state": {"method": "r²SCAN+rVV10", "program": "our DFT code", "energy_above_hull_meV_per_atom": 79, "magnetic_order": "none"}, "run_times": {"this_property": ["Our DFT code, r²SCAN+rVV10 single point with Bader charges (7 atoms, 486 k-points): 29 s on 4 vCPUs (AMD EPYC)."]}}